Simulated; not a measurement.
{"formula": "Ca2CoRh2Ir2B4", "space_group": "Fmmm", "property": "Bader charges", "method": {"name": "r²SCAN, with Bader's analysis of the density", "program": "our DFT code", "known_error": "In our tests on over 100 crystals, our DFT code's and VASP's mean charges of an element differed by 0.01 e in the median, and by about 0.3 e at most, in perchlorates, where our DFT code's match a calculation with all the electrons."}, "notes": ["A Bader charge is not an oxidation state: in a salt it's usually smaller, and in an alloy it also counts how the atoms share the space.", "Our own script averages the atoms' charges, and gives any maximum of the density on a bond between two like atoms of a non-metal or metalloid to those atoms.", "Electrons between the atoms, as in an electride, count as an atom's unless the density has a maximum there.", "The values leave out spin–orbit coupling.", "The remaining notes are on the crystal's structure and ground state.", "r²SCAN puts the magnetic metals Cr, Fe and Co too low in energy beside many of their compounds, so one that has been made can seem unstable, most of all where that element is among its competing phases."], "structure": {"cell": {"a": 5.494, "b": 9.342, "c": 11.193}, "sites": [["Ca", "8i", 0, 0, 0.3605], ["Co", "4a", 0, 0, 0], ["Rh", "8f", 0.25, 0.25, 0.25], ["Ir", "8e", 0.25, 0.25, 0], ["B", "16m", 0, 0.1528, 0.1281]], "relaxed_in": "r²SCAN", "starting_structure": "a calculated one from the Open Quantum Materials Database"}, "values": {"mean_charges_e": {"Ca": 1.41, "Co": -0.08, "Rh": -0.5, "Ir": -0.64, "B": -0.12}, "mean_basin_volumes_Å3": {"Ca": 12.2, "Co": 12.5, "Rh": 17.0, "Ir": 18.4, "B": 9.0}}, "ground_state": {"method": "r²SCAN", "program": "our DFT code", "energy_above_hull_meV_per_atom": 79, "magnetic_order": "none"}, "run_times": {"this_property": ["Our DFT code, r²SCAN single point with Bader charges (11 atoms, 9×9×9 k-mesh): 15 s on 16 vCPUs (AMD EPYC)."]}}